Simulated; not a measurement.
{"material": "amorphous SiO₂/largely crystalline HfO₂ with an oxide layer of 75% Nb and 25% Be", "family": "dipole layers between amorphous silica and largely crystalline hafnia", "design": {"dopant": "Nb", "codopant": "Be", "share": 25}, "added_cations_1e14_per_cm2": {"Be": 1.81, "Nb": 5.44}, "method": "Learned potentials made this structure. NEP89 quenched the two films, and PET-MAD relaxed them, and then, with every mass set to 25 u, melted the middle of the stack at 5000 K, held it at 3200 K for 4.5 ps, cooled it to 1400 K in 9 ps and then to 100 K, and relaxed it. r²SCAN at 500 eV (PAW, Γ point, dipole correction) then relaxed it for up to 12 steps, towards 0.12 eV/Å. Atoms tagged 0 stayed where the potentials put them, and those tagged 2 moved as one body. The undoped stacks' and crystalline oxides' values were calculated beforehand in the DFT code, with the same PAW files. A threshold shift is the vacuum step of a blank, which is the same stack with a layer of HfO₂, less this stack's.", "check_against_measurements": "This method missed its check: for six elements, differences between mean shifts were 0.32 V off, where 0.25 was allowed and predicting no change gives 0.44. That supports a large change's direction, and not its size. The other quantities are unchecked. No measured shift was compared for Be. No measured shift was compared for Nb.", "limits": "There is no silicon channel, gate metal or fixed charge, and the layer was put at the interface by hand. The potentials have no explicit long-range electrostatics. PET-MAD's energies favour large dipoles more than r²SCAN's do, so it probably exaggerates differences between layers. The slab's free faces can set its gap. The melt's height is fixed by an assumed volume for each oxide, which the added thickness mostly repeats.", "note": "This is one small glass. Its step scatters from glass to glass by 0.6 to 1.2 V, depending on the layer, so only the mean of many is a prediction. A state's shares are as the DFT code divides it among the atoms, and another division would give other shares.", "zero_of_the_shifts": "The blank only adds HfO₂ to HfO₂, which should shift nothing, yet its vacuum step lies 0.26 ± 0.05 V from that of the stack with no layer, for an unknown cause. So the zero of these shifts is unsure by about that much, and those from the blank were mostly more negative than the measured ones. This layer's mean shift is negative from the blank and positive from the stack with no layer, so the calculation doesn't show which way it moves a threshold.", "threshold_shift_of_all_cells_V": {"mean": -0.161, "standard_error": 0.064, "cells": 128, "mean_from_the_stack_with_no_layer": 0.104}, "r2SCAN": {"vacuum_step_hafnia_less_silica_eV": -1.244, "slab_gap_eV": 3.7, "highest_filled_state_shares": {"O": 0.96, "Si": 0.0, "Hf": 0.04, "Nb": 0.0, "Be": 0.0}, "lowest_empty_state_shares": {"O": 0.32, "Si": 0.0, "Hf": 0.07, "Nb": 0.61, "Be": 0.0}, "threshold_shift_V": -0.122, "largest_force_left_eV_per_angstrom": 0.061, "dopants": {"Be": {"effective_coordination_number": 3.69, "oxygen_bond_angstrom": 1.637, "share_of_its_oxygens_on_Si": 0.43, "share_of_its_oxygens_on_Hf": 0.86}, "Nb": {"effective_coordination_number": 4.24, "oxygen_bond_angstrom": 1.899, "share_of_its_oxygens_on_Si": 0.36, "share_of_its_oxygens_on_Hf": 0.76}}, "Si_O_Si_bridges": 41, "oxygens_on_one_Si": 15, "O_O_bonds": 0}, "structure_from_the_learned_potentials": {"cell_angstrom": [10.5, 10.5, 29.0], "elements": "O O O O O Si Si O Si Si Si Si O O O O O O Si O O O Si O Si Si O Si Si O O O O O O Si O O O O Si O O O O Si Si Si O O O Si Si Si O O O O O O O Si O O O Si O O Si Si O O Hf O O O Hf Hf O O O O Hf O O Hf O O Hf O Hf O O O Hf O O O O O Hf Hf O O O O O O O Hf O O O O O O O Hf Hf Hf Hf O O O O O Hf O O Hf Hf O O Hf Hf O O Hf Hf O Hf Hf O O O Nb O O O Nb O Be Nb O Nb O O O O O Nb O O O O Be O Nb O", "tags": "0001110111010010110000111011001110100011000101001010110000100111100011111221121121211121112222111222211222222112111211222111222222121121121112211111111111111111111111111", "positions_angstrom": [[0.65, 7.372, 8.686], [7.923, 1.244, 8.915], [8.606, 9.774, 5.902], [3.896, 4.37, 11.0], [1.686, 9.502, 15.433], [7.476, 7.002, 10.068], [7.054, 9.508, 6.344], [6.469, 8.167, 10.571], [8.525, 2.69, 9.24], [5.023, 7.97, 11.278], [3.577, 5.791, 7.277], [6.151, 8.956, 18.028], [9.646, 9.429, 8.209], [1.666, 3.479, 5.35], [8.989, 7.496, 10.16], [0.365, 2.667, 7.448], [8.79, 4.406, 12.556], [10.452, 6.8, 12.767], [6.63, 6.561, 7.08], [2.725, 1.775, 6.971], [2.504, 6.864, 6.677], [7.392, 6.573, 8.524], [3.216, 2.988, 11.556], [2.018, 2.816, 10.459], [7.433, 4.34, 11.7], [6.426, 0.661, 8.652], [5.772, 0.529, 10.076], [0.983, 1.6, 10.167], [10.016, 9.482, 6.641], [9.395, 3.806, 5.577], [10.023, 2.3, 9.854], [7.128, 5.771, 11.033], [4.41, 9.45, 11.52], [0.58, 0.2, 6.458], [4.164, 1.686, 11.595], [1.262, 1.297, 7.461], [8.175, 3.65, 7.89], [7.003, 2.709, 5.65], [7.648, 3.3, 10.48], [4.194, 6.986, 10.314], [0.353, 3.848, 6.301], [1.536, 0.612, 8.89], [5.041, 6.431, 7.368], [1.822, 8.625, 12.209], [3.737, 4.37, 6.531], [5.44, 7.739, 14.196], [5.783, 1.675, 5.96], [3.136, 2.977, 5.966], [1.178, 0.77, 11.555], [4.432, 2.27, 5.233], [2.778, 3.07, 13.129], [7.929, 3.869, 6.303], [3.217, 5.692, 10.304], [0.695, 9.758, 11.911], [6.676, 9.743, 7.917], [6.801, 7.912, 6.175], [5.627, 1.62, 7.594], [6.175, 0.134, 5.518], [5.085, 7.205, 12.726], [0.434, 5.36, 6.918], [0.163, 8.031, 6.224], [10.072, 8.38, 9.368], [0.056, 9.34, 10.513], [8.262, 0.575, 15.092], [1.851, 9.544, 18.822], [0.928, 6.899, 7.131], [2.892, 5.455, 8.708], [7.207, 5.324, 6.193], [5.13, 0.411, 11.534], [1.578, 7.053, 12.546], [1.985, 6.105, 11.29], [2.22, 6.778, 13.996], [7.971, 7.555, 16.014], [1.456, 0.15, 21.754], [10.2, 8.256, 23.764], [4.266, 5.412, 17.63], [1.533, 7.519, 15.748], [3.203, 1.567, 22.238], [9.699, 10.208, 19.382], [9.512, 4.348, 19.386], [6.705, 0.197, 23.709], [4.685, 9.916, 17.916], [10.201, 6.816, 22.241], [2.334, 4.099, 15.989], [4.911, 2.075, 18.102], [8.487, 8.988, 20.032], [4.952, 7.93, 21.951], [3.343, 7.816, 16.546], [1.376, 3.763, 19.889], [7.853, 8.255, 18.23], [4.953, 9.403, 23.339], [8.464, 5.402, 21.755], [3.203, 0.198, 23.711], [8.45, 7.928, 21.953], [3.596, 3.511, 17.514], [3.44, 4.096, 19.616], [10.311, 0.738, 17.015], [6.699, 8.256, 23.767], [4.952, 2.681, 21.947], [6.704, 5.446, 23.71], [4.953, 4.153, 23.338], [0.784, 0.724, 18.778], [6.968, 8.396, 14.186], [10.206, 5.447, 23.714], [3.203, 5.448, 23.712], [3.204, 8.258, 23.765], [8.464, 0.15, 21.755], [1.455, 5.4, 21.755], [10.205, 0.196, 23.712], [3.65, 10.046, 16.084], [6.533, 4.308, 19.405], [8.453, 2.679, 21.952], [6.702, 6.768, 20.12], [10.484, 2.07, 20.137], [10.082, 7.545, 20.148], [1.452, 7.928, 21.954], [0.656, 7.375, 17.567], [10.321, 10.301, 15.07], [3.201, 6.818, 22.24], [6.7, 6.817, 22.241], [1.453, 9.403, 23.34], [5.595, 7.371, 17.989], [5.45, 6.557, 15.334], [3.272, 6.943, 20.092], [4.958, 0.154, 21.754], [10.205, 3.006, 23.762], [8.453, 9.402, 23.34], [6.701, 3.007, 23.764], [1.456, 2.679, 21.951], [1.455, 4.152, 23.34], [1.458, 7.681, 19.373], [3.205, 3.006, 23.764], [6.459, 9.719, 19.479], [10.095, 5.494, 17.659], [6.702, 1.569, 22.239], [3.368, 1.21, 20.118], [10.185, 3.775, 16.746], [8.456, 4.152, 23.339], [4.838, 5.72, 19.583], [1.22, 5.477, 18.927], [9.087, 2.283, 16.296], [10.204, 1.565, 22.238], [4.954, 5.403, 21.753], [6.663, 1.698, 20.183], [0.177, 1.84, 14.76], [6.555, 10.394, 14.638], [8.119, 6.025, 17.489], [6.65, 9.2, 16.451], [9.558, 8.557, 15.648], [7.978, 3.264, 19.619], [6.255, 4.08, 12.842], [4.556, 6.767, 16.819], [9.775, 5.426, 13.847], [5.042, 3.795, 15.698], [6.384, 4.475, 14.729], [10.355, 6.122, 15.612], [7.698, 3.309, 15.211], [0.58, 4.205, 13.915], [8.074, 2.382, 18.02], [2.78, 1.416, 15.752], [1.847, 2.833, 14.764], [6.161, 0.407, 12.813], [10.219, 9.863, 13.163], [4.604, 9.099, 14.55], [7.909, 5.922, 14.678], [7.251, 6.789, 18.63], [5.306, 0.792, 15.55], [5.031, 0.834, 19.446], [1.833, 2.585, 18.319]]}, "structure_after_r2SCAN": {"cell_angstrom": [10.5, 10.5, 29.0], "elements": "O O O O O Si Si O Si Si Si Si O O O O O O Si O O O Si O Si Si O Si Si O O O O O O Si O O O O Si O O O O Si Si Si O O O Si Si Si O O O O O O O Si O O O Si O O Si Si O O Hf O O O Hf Hf O O O O Hf O O Hf O O Hf O Hf O O O Hf O O O O O Hf Hf O O O O O O O Hf O O O O O O O Hf Hf Hf Hf O O O O O Hf O O Hf Hf O O Hf Hf O O Hf Hf O Hf Hf O O O Nb O O O Nb O Be Nb O Nb O O O O O Nb O O O O Be O Nb O", "tags": "0001110111010010110000111011001110100011000101001010110000100111100011111221121121211121112222111222211222222112111211222111222222121121121112211111111111111111111111111", "positions_angstrom": [[0.65, 7.372, 8.686], [7.923, 1.244, 8.915], [8.606, 9.774, 5.902], [3.937, 4.397, 10.955], [1.72, 9.608, 15.321], [7.474, 7.034, 10.056], [7.054, 9.508, 6.344], [6.476, 8.213, 10.541], [8.523, 2.692, 9.237], [5.028, 8.014, 11.24], [3.577, 5.791, 7.277], [6.209, 9.079, 17.933], [9.646, 9.429, 8.209], [1.666, 3.479, 5.35], [8.985, 7.522, 10.163], [0.365, 2.667, 7.448], [8.807, 4.472, 12.495], [10.467, 6.878, 12.692], [6.63, 6.561, 7.08], [2.725, 1.775, 6.971], [2.504, 6.864, 6.677], [7.392, 6.573, 8.524], [3.23, 3.028, 11.5], [2.03, 2.849, 10.409], [7.435, 4.372, 11.666], [6.426, 0.661, 8.652], [5.755, 0.547, 10.059], [0.994, 1.624, 10.15], [10.016, 9.482, 6.641], [9.395, 3.806, 5.577], [10.024, 2.312, 9.852], [7.11, 5.8, 11.007], [4.403, 9.484, 11.502], [0.58, 0.2, 6.458], [4.154, 1.713, 11.571], [1.262, 1.297, 7.461], [8.175, 3.65, 7.89], [7.003, 2.709, 5.65], [7.64, 3.311, 10.467], [4.2, 7.028, 10.28], [0.353, 3.848, 6.301], [1.536, 0.612, 8.89], [5.041, 6.431, 7.368], [1.869, 8.659, 12.168], [3.737, 4.37, 6.531], [5.484, 7.831, 14.137], [5.783, 1.675, 5.96], [3.136, 2.977, 5.966], [1.217, 0.796, 11.531], [4.432, 2.27, 5.233], [2.782, 3.151, 13.062], [7.929, 3.869, 6.303], [3.241, 5.719, 10.286], [0.735, 9.784, 11.872], [6.676, 9.743, 7.917], [6.801, 7.912, 6.175], [5.627, 1.62, 7.594], [6.175, 0.134, 5.518], [5.114, 7.256, 12.687], [0.434, 5.36, 6.918], [0.163, 8.031, 6.224], [10.08, 8.385, 9.364], [0.094, 9.354, 10.492], [8.291, 0.697, 15.009], [1.927, 9.646, 18.63], [0.928, 6.899, 7.131], [2.892, 5.455, 8.708], [7.207, 5.324, 6.193], [5.122, 0.442, 11.514], [1.598, 7.09, 12.505], [2.01, 6.119, 11.272], [2.225, 6.821, 13.958], [8.034, 7.656, 15.934], [1.502, 0.278, 21.642], [10.247, 8.383, 23.652], [4.286, 5.548, 17.541], [1.526, 7.641, 15.668], [3.25, 1.694, 22.126], [9.807, 10.289, 19.301], [9.554, 4.438, 19.295], [6.751, 0.324, 23.597], [4.736, 10.012, 17.828], [10.248, 6.943, 22.129], [2.387, 4.214, 15.902], [4.938, 2.172, 18.0], [8.557, 9.105, 19.93], [4.998, 8.057, 21.839], [3.344, 7.916, 16.473], [1.432, 3.871, 19.79], [7.912, 8.368, 18.13], [4.999, 9.53, 23.227], [8.51, 5.529, 21.643], [3.249, 0.325, 23.599], [8.496, 8.055, 21.841], [3.646, 3.637, 17.418], [3.493, 4.222, 19.521], [10.361, 0.861, 16.935], [6.745, 8.383, 23.655], [4.998, 2.809, 21.835], [6.75, 5.574, 23.598], [4.999, 4.28, 23.226], [0.866, 0.84, 18.667], [7.007, 8.494, 14.113], [10.252, 5.574, 23.602], [3.249, 5.575, 23.6], [3.25, 8.385, 23.653], [8.51, 0.277, 21.643], [1.501, 5.527, 21.643], [10.251, 0.323, 23.6], [3.662, 10.135, 16.019], [6.564, 4.438, 19.246], [8.499, 2.806, 21.84], [6.752, 6.898, 20.016], [10.551, 2.173, 20.028], [10.135, 7.643, 20.038], [1.498, 8.056, 21.842], [0.675, 7.472, 17.477], [10.354, 10.418, 14.997], [3.247, 6.945, 22.128], [6.746, 6.944, 22.129], [1.499, 9.53, 23.228], [5.649, 7.498, 17.885], [5.478, 6.658, 15.28], [3.322, 7.079, 19.985], [5.004, 0.282, 21.642], [10.251, 3.133, 23.65], [8.499, 9.529, 23.228], [6.747, 3.134, 23.652], [1.502, 2.806, 21.839], [1.501, 4.279, 23.228], [1.513, 7.795, 19.257], [3.251, 3.134, 23.652], [6.539, 9.864, 19.363], [10.124, 5.6, 17.589], [6.748, 1.696, 22.127], [3.392, 1.313, 20.004], [10.25, 3.877, 16.677], [8.502, 4.279, 23.227], [4.88, 5.854, 19.475], [1.264, 5.592, 18.842], [9.131, 2.41, 16.204], [10.25, 1.693, 22.126], [5.0, 5.53, 21.641], [6.688, 1.841, 20.073], [0.194, 1.951, 14.671], [6.588, 10.49, 14.583], [8.149, 6.13, 17.413], [6.722, 9.325, 16.365], [9.622, 8.672, 15.586], [7.996, 3.385, 19.503], [6.264, 4.102, 12.803], [4.578, 6.89, 16.735], [9.775, 5.511, 13.777], [5.099, 3.889, 15.653], [6.408, 4.591, 14.661], [10.309, 6.24, 15.544], [7.764, 3.464, 15.137], [0.596, 4.322, 13.878], [8.115, 2.481, 17.921], [2.792, 1.513, 15.665], [1.869, 2.933, 14.701], [6.183, 0.465, 12.757], [10.25, 9.902, 13.114], [4.641, 9.179, 14.501], [7.91, 6.039, 14.585], [7.294, 6.915, 18.532], [5.315, 0.876, 15.478], [5.067, 0.943, 19.345], [1.891, 2.706, 18.213]]}, "run_times": ["melt and quench of 2 cells with the learned potential PET-MAD, 64 runs (169 atoms): 3,645 to 6,798 s each on 4 vCPUs (AMD EPYC).", "r²SCAN relaxation, 128 runs (169 atoms): 113 to 1,267 s each on 16 vCPUs (AMD EPYC, Intel Xeon).", "HSE06 single point, 4 runs (169 atoms): 490 to 841 s each on 16 vCPUs (AMD EPYC, Intel Xeon)."]}